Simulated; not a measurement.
{"series": "on amorphous InGaZnO₄ with 6.9 OH per nm²: first a precursor of Zr binds at O–H and loses NMe₂ as HNMe₂; and in this step H₂O replaces the grafted group's NMe₂ with OH, releasing HNMe₂", "what_changes": "the rest of the precursor", "about": "These values are gathered from the members' own records, and the series may have further members that aren't given here. A pair of members is compared in the methods that have both. The methods disagree on it if two put it in opposite orders, each by more than any stated margin, and it's otherwise too close to tell if one is within that margin. Signs are counted likewise. A percentage is null where the mean size is within the margin. Agreement between methods doesn't show that they're right.", "quantities": [{"quantity": "the barrier from the lowest earlier minimum on the surface to the saddle, in eV"}, {"quantity": "the largest rise on the whole way from the reactants to the products, any desorption included, in eV"}, {"quantity": "the saddle's energy from the gas, in eV"}, {"quantity": "the adsorption energy, in eV", "methods_and_checks": ["Plane-wave PAW DFT on slabs in the DFT code, with no zero-point terms. A learned potential proposed the structures, r²SCAN+rVV10 converged them, and any other method is a single point on those. This sort of step missed our check against measurements. Against 4 measured apparent activation energies, of silanes with silica's OH and of water with Al–CH₃, with zero-point terms added, r²SCAN+rVV10 was off by 0.27 eV on average (31% of their mean size), and too low in 2. On the same structures the error was 0.26 eV (30%) in HSE06-D3(BJ), 0.28 eV (33%) in rev-vdW-DF2, 0.48 eV (56%) in RPBE. Of 5 differences over 0.3 eV between those cases, r²SCAN+rVV10 had the right sign in 3, and was off by 0.45 eV (55%) on average. One reference was measured in supercritical CO₂, and one is our slope through two measured rates. No barrier of a metal precursor, or on a nitride, was checked. As a rough test of energies, one molecule's ligand exchanges in r²SCAN+rVV10 released this share of a whole cycle's measured heat, which includes the film's condensation: 72% for Al₂O₃. RPBE has no dispersion term, so can put a state that dispersion binds, as it does a large adsorbed molecule, far too high. The methods' agreement is therefore also counted without it."], "members": [{"member": "Zr(NMe₂)₄", "note": "Its own record lists a doubt. It lies at whichever site of one amorphous patch its own search chose, so a difference from another member can be that of their sites.", "r²SCAN+rVV10": -1.08, "HSE06-D3(BJ)": -1.07, "rev-vdW-DF2": -1.06, "RPBE": -0.67}, {"member": "ZrCp(NMe₂)₃", "note": "Its own record lists a doubt. Its largest rise ends at a product far above its lowest. It lies at whichever site of one amorphous patch its own search chose, so a difference from another member can be that of their sites.", "r²SCAN+rVV10": -0.99, "HSE06-D3(BJ)": -0.92, "rev-vdW-DF2": -0.88, "RPBE": -0.29}], "agreement": {"margin": 0.03, "all methods but RPBE": {"on_each_member's_sign": {"agree": 2, "disagree": 0}, "on_each_pair's_order": {"agree": 1, "disagree": 0}}, "all methods": {"on_each_member's_sign": {"agree": 2, "disagree": 0}, "on_each_pair's_order": {"agree": 1, "disagree": 0}}, "HSE06-D3(BJ) against r²SCAN+rVV10": {"on_each_member's_sign": {"agree": 2, "disagree": 0}, "on_each_pair's_order": {"agree": 1, "disagree": 0}, "mean_difference": 0.04, "mean_absolute_difference_as_percent_of_the_mean_size": 3.9, "mean_absolute_difference_in_changes_between_members_as_percent_of_their_mean_size": 66.7}, "rev-vdW-DF2 against r²SCAN+rVV10": {"on_each_member's_sign": {"agree": 2, "disagree": 0}, "on_each_pair's_order": {"agree": 1, "disagree": 0}, "mean_difference": 0.065, "mean_absolute_difference_as_percent_of_the_mean_size": 6.3, "mean_absolute_difference_in_changes_between_members_as_percent_of_their_mean_size": 100.0}, "RPBE against r²SCAN+rVV10": {"on_each_member's_sign": {"agree": 2, "disagree": 0}, "on_each_pair's_order": {"agree": 1, "disagree": 0}, "mean_difference": 0.555, "mean_absolute_difference_as_percent_of_the_mean_size": 53.6, "mean_absolute_difference_in_changes_between_members_as_percent_of_their_mean_size": 322.2}}}, {"quantity": "the reaction energy, in eV", "methods_and_checks": ["Plane-wave PAW DFT on slabs in the DFT code, with no zero-point terms. A learned potential proposed the structures, r²SCAN+rVV10 converged them, and any other method is a single point on those. This sort of step missed our check against measurements. Against 4 measured apparent activation energies, of silanes with silica's OH and of water with Al–CH₃, with zero-point terms added, r²SCAN+rVV10 was off by 0.27 eV on average (31% of their mean size), and too low in 2. On the same structures the error was 0.26 eV (30%) in HSE06-D3(BJ), 0.28 eV (33%) in rev-vdW-DF2, 0.48 eV (56%) in RPBE. Of 5 differences over 0.3 eV between those cases, r²SCAN+rVV10 had the right sign in 3, and was off by 0.45 eV (55%) on average. One reference was measured in supercritical CO₂, and one is our slope through two measured rates. No barrier of a metal precursor, or on a nitride, was checked. As a rough test of energies, one molecule's ligand exchanges in r²SCAN+rVV10 released this share of a whole cycle's measured heat, which includes the film's condensation: 72% for Al₂O₃. RPBE has no dispersion term, so can put a state that dispersion binds, as it does a large adsorbed molecule, far too high. The methods' agreement is therefore also counted without it."], "members": [{"member": "Zr(NMe₂)₄", "note": "Its own record lists a doubt. It lies at whichever site of one amorphous patch its own search chose, so a difference from another member can be that of their sites.", "r²SCAN+rVV10": -1.04, "HSE06-D3(BJ)": -1.05, "rev-vdW-DF2": -1.03, "RPBE": -1.48}, {"member": "ZrCp(NMe₂)₃", "note": "Its own record lists a doubt. Its largest rise ends at a product far above its lowest. It lies at whichever site of one amorphous patch its own search chose, so a difference from another member can be that of their sites.", "r²SCAN+rVV10": -0.52, "HSE06-D3(BJ)": -0.47, "rev-vdW-DF2": -0.49, "RPBE": -0.89}], "agreement": {"margin": 0.03, "all methods but RPBE": {"on_each_member's_sign": {"agree": 2, "disagree": 0}, "on_each_pair's_order": {"agree": 1, "disagree": 0}}, "all methods": {"on_each_member's_sign": {"agree": 2, "disagree": 0}, "on_each_pair's_order": {"agree": 1, "disagree": 0}}, "HSE06-D3(BJ) against r²SCAN+rVV10": {"on_each_member's_sign": {"agree": 2, "disagree": 0}, "on_each_pair's_order": {"agree": 1, "disagree": 0}, "mean_difference": 0.02, "mean_absolute_difference_as_percent_of_the_mean_size": 3.8, "mean_absolute_difference_in_changes_between_members_as_percent_of_their_mean_size": 11.5}, "rev-vdW-DF2 against r²SCAN+rVV10": {"on_each_member's_sign": {"agree": 2, "disagree": 0}, "on_each_pair's_order": {"agree": 1, "disagree": 0}, "mean_difference": 0.02, "mean_absolute_difference_as_percent_of_the_mean_size": 2.6, "mean_absolute_difference_in_changes_between_members_as_percent_of_their_mean_size": 3.8}, "RPBE against r²SCAN+rVV10": {"on_each_member's_sign": {"agree": 2, "disagree": 0}, "on_each_pair's_order": {"agree": 1, "disagree": 0}, "mean_difference": -0.405, "mean_absolute_difference_as_percent_of_the_mean_size": 51.9, "mean_absolute_difference_in_changes_between_members_as_percent_of_their_mean_size": 13.5}}}]}